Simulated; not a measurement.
{"formula": "Rb3HgF6", "space_group": "P2_1/c", "property": "magnetic ground state among collinear orders", "method": {"name": "r²SCAN", "program": "dft", "known_error": "On insulators without a U in our tests, it told rightly whether a magnet has a net moment or is an antiferromagnet in 124 of 135, missed measured ordered moments by 0.4 μB on average, and gave an order to 9 of 22 that really have none. Its competing phases and elements may have used any of our builds. Put on one zero, their energies agreed within 0.13 meV per atom in nine of ten, but about one magnetic run in fifty ended in another state."}, "notes": ["The moments are spins alone, and a site's is that within a sphere whose radius is about 0.4 of its atom's shortest bond.", "A label such as F1 counts that element's sites, in the structure's order.", "The values with spin–orbit coupling rest on a further run, with no atom moved and the spins started along c. All the others leave it out."], "caution": "Some of these results are doubtful; see the notes after them.", "values": {"magnetic_order": "antiferromagnetic", "kind_of_order_is_decided_in_this_method": false, "net_moment_μB_per_formula_unit": 0.0, "site_moments_μB": {"Hg": [0.34, -0.34], "F1": [0.16, -0.16], "F3": [0.17, -0.17]}, "with_spin_orbit": {"sizes_of_spin_moments_μB": {"Hg": 0.33, "F": {"from": 0.01, "to": 0.16}}}, "without_it_on_the_same_k_points": {"sizes_of_spin_moments_μB": {"Hg": 0.34, "F": {"from": 0.01, "to": 0.17}}}, "list_of_orders": [{"order": "the ground state's order (spins opposed in 1/3 of the Hg–Hg pairs at 6.56 Å, all at 6.62 Å and none at 6.90 Å)", "energy_meV_per_magnetic_atom": -0.5}, {"order": "spins opposed in 1/3 of the Hg–Hg pairs at 6.56 Å, half at 6.62 Å and all at 6.90 Å", "energy_meV_per_magnetic_atom": -0.4}, {"order": "spins opposed in all of the Hg–Hg pairs at 6.56 Å, none at 6.62 Å and none at 6.90 Å", "energy_meV_per_magnetic_atom": -0.4}, {"order": "spins opposed in 1/3 of the Hg–Hg pairs at 6.56 Å, half at 6.62 Å and none at 6.90 Å", "energy_meV_per_magnetic_atom": -0.2}, {"order": "parallel spins", "energy_meV_per_magnetic_atom": 0}]}, "structure": {"cell": {"a": 6.556, "b": 6.898, "c": 11.149, "beta": 125.24}, "sites": [["Rb", "2a", 0, 0, 0], ["Rb", "4e", 0.2231, 0.0535, 0.7474], ["Hg", "2d", 0.5, 0, 0.5], ["F", "4e", 0.2046, 0.1779, 0.462], ["F", "4e", 0.2304, 0.7322, 0.4195], ["F", "4e", 0.3966, 0.0562, 0.2875]], "relaxed_in": "r²SCAN", "starting_structure": "a calculated one from the Alexandria database"}, "ground_state": {"method": "r²SCAN", "program": "dft", "energy_above_hull_meV_per_atom": 0}, "notes_on_the_results": {"notes": ["By their coarse meshes of k-points, the list's energies can be several meV off.", "The lowest orders that were compared lie within 1 meV per magnetic atom of each other, so in this method the crystal would order only below about 10 K, if at all, unless other pairs of spins couple more strongly.", "The magnetic order is undecided, since the lowest states are too close to rank with confidence. One of them has a net moment of 1.0 μB per formula unit, and the values are for another. Spins are opposed in 1/3 of the Hg–Hg pairs at 6.56 Å and in all at 6.62 Å. The spins form alternating (100) layers, 5.4 Å apart. With its spins parallel, the net moment is 1.00 μB per formula unit, which counts the spin outside the spheres too.", "This is the lowest state found from nine collinear starts. The list's distances and energies, per Hg, are from rougher runs with fewer k-points, on the structure relaxed from parallel spins. With the full k-points, and relaxed only where that promised a gain, this state lies 0.5 meV per Hg below parallel spins. Relaxing this order promised next to no gain, so its structure is the one to which the parallel start relaxed. The gap depends on the order: in r²SCAN and on the same k-points, another state, with a net moment of 1.0 μB per formula unit, has a gap that is 0.13 eV narrower. The list leaves out further states, from −0.2 up.", "The ground state's band edges weren't searched for again with spin–orbit coupling, so its gap with that may be too wide.", "In r²SCAN, a gap as narrow as this crystal's is often half the real one, or less."]}}